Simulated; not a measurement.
{"formula": "Ta3Au", "space_group": "Pm-3n", "property": "magnetic ground state among collinear orders", "method": {"name": "r²SCAN", "program": "dft", "known_error": "On metals with no moment on V to Ni or in an f shell in our tests, it told rightly whether a magnet has a net moment or is an antiferromagnet in 4 of 7, gave moments to 7 of 18 that have no magnetic order, and made weak magnets' moments several times too large."}, "notes": ["The moments are spins alone, and a site's is that within a sphere whose radius is about 0.4 of its atom's shortest bond.", "The polarisation is averaged over about 0.1 eV.", "The values leave out spin–orbit coupling."], "caution": "Some of these results are doubtful; see the notes after them.", "structure": {"cell": {"a": 5.21}, "sites": [["Ta", "6c", 0.25, 0, 0.5], ["Au", "2a", 0, 0, 0]], "relaxed_in": "r²SCAN", "starting_structure": "a measured one from the Crystallography Open Database"}, "values": {"magnetic_order": "ferromagnetic", "kind_of_order_is_decided_in_this_method": false, "net_moment_μB_per_formula_unit": 0.43, "magnetisation_T": 0.071, "site_moments_μB": {"Ta": 0.07}, "spin_polarisation_at_fermi_level_percent": 2, "list_of_orders": [{"order": "parallel spins", "energy_meV_per_magnetic_atom": -1.3}, {"order": "no moments", "energy_meV_per_magnetic_atom": 0}]}, "ground_state": {"method": "r²SCAN", "program": "dft", "energy_above_hull_meV_per_atom": 54}, "notes_on_the_results": {"notes": ["By their coarse meshes of k-points, the list's energies can be several meV off.", "The magnetic order is undecided, since the lowest states are too close to rank with confidence. One of them has no moments, and the values are for another. DFT often gives a metal weak moments that the real one lacks, so this one's may not be real.", "This is the lowest state found from seven collinear starts. The list's distances and energies, per Ta, are from rougher runs with fewer k-points, on the structure relaxed from parallel spins. With the full k-points, and relaxed only where that promised a gain, the best other state lies 0.9 meV per Ta higher."]}}